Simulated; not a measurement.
{"fragment": "Rh(CH2CHCH2)3", "formula": "RhC9H15", "covered_by": "H*, 20 in the cell, or 12.7 a nm²", "face": "Rh(111)", "about": "Part of a network of reactions for the thermal atomic layer deposition of Rh on itself. The slab was cut from the crystal at rev-vdW-DF2's lattice (a = 3.811 Å), and is 6.6 Å thick, with its lowest 50% of atoms held. In rev-vdW-DF2's tests of this slab with Cl, CO and an adatom, a finer k-mesh than the energies' moved an energy of adsorption by up to 0.01 eV (0.6%), a wider cell (where the site was the same) by 0.04 eV (2.1%), and more held layers by 0.06 eV (3.0%), where the percentages are of those energies' mean size. The clean slab has no moment in rev-vdW-DF2, but r²SCAN+rVV10 has a magnetic state that is 3 meV an atom lower, which isn't used.", "method": "Plane-wave PAW DFT in our DFT code. rev-vdW-DF2 made the structures and vibrations, from starts that learned potentials proposed, and r²SCAN+rVV10, optB88-vdW and RPBE are single points on those structures. optB88-vdW is close kin to rev-vdW-DF2, so their agreement shows little. RPBE has no dispersion, so it binds large fragments too weakly, to the slab and to each other. A star marks what is adsorbed. Energies are electronic, with no zero-point energy unless they say so. PET-MAD ran with D3 dispersion. The slab is Rh100, with its lowest 50 atoms held, in a cell of 1.57 nm² by 27.5 Å, with a dipole correction. Its k-mesh is 2×2 shifted for structures and 3×3 for energies, which are extrapolated from a Gaussian smearing of 0.2 eV. Each energy had a search for lower electronic states. rev-vdW-DF2's also tested for a magnet, and the other methods have spin only where it found one. In a bond or a structure the slab's atoms are marked (s) and the layer's (l), and z is from the slab's highest atom under the layer alone. Atoms count as bonded within 1.22 times the sum of their covalent radii plus 0.1 Å, and hollows of different stacking aren't told apart. Wavenumbers are with the slab held still, so by the reduced mass the stretch of a bond to one of its atoms is too low, by up to about half where that atom is much the lighter. The layer is held still too, so the stretch of a heavy atom's bond to one of its light atoms can be several times too low. The layer's copies are spectators, and whatever the equation names is added to them. Every structure has that same count, which stay whole on the slab but are arranged anew, and its energy is taken against the layer alone, as its own search arranged it, which needn't be the lowest way. What is added can squeeze the spectators into the rest of a small cell, which can cost more than on a wide face at this coverage. Only a metal atom that is added, bare or in a complex, may bond to spectators, and not if one of its ligands is their like. Any other bond to one counts as another species, and so as another step. Whether such a layer would form, or last at a process's temperature, isn't tested here.", "the_layer_alone_in_rev-vdW-DF2": {"copies_by_their_bonds": {"H to 3 Rh": 20}}, "known_errors": ["Against 9 binding energies of H, O and small molecules on Ru, Rh and Ir, derived from measurements, the mean absolute error was 0.33 eV (29% of the mean size) in rev-vdW-DF2, 0.49 (43%) in r²SCAN+rVV10, 0.33 (29%) in optB88-vdW and 0.29 (25%) in RPBE. In rev-vdW-DF2, all of them were too strong. RPBE's error is mostly that of NH₃ and two alkanes, which it binds too weakly or not at all. In rev-vdW-DF2, 7 differences between them of over 0.2 eV (0.61 on average) were 25% off, and 100% had the right sign. So rev-vdW-DF2 missed our pass mark (0.2 eV and 25%, with differences under 50% off and 85% right in sign). Trends between faces are barely tested. No measured case had a halogen, a precursor or a large ligand, or was on Mo or a compound.", "In all 26 whole reactions that were checked against tabulated enthalpies (of metal halides, carbonyls and RuO₄), all four methods put the way from the gaseous precursor to the film too far uphill, by a mean 1.6 to 1.9 eV a molecule (47% to 57% of the mean size). Their spread doesn't show this error, and how it's shared among the steps is unknown.", "That check is of clean faces. Among spectators only two values were checked, water's binding among O on Ru and CO's barrier to burning among O on Rh (with 0.44 of a layer, against the measured 0.5), and the mean absolute error was 0.18 eV (20% of the mean size) in rev-vdW-DF2, 0.33 (37%) in r²SCAN+rVV10, 0.18 (21%) in optB88-vdW and 0.27 (30%) in RPBE. These are too few for a pass.", "A lower arrangement may exist. A fragment that is no step's reactant has seldom had such a start.", "Of 161 random states and tops on covered faces, a search twice as long from another seed found one lower by over 0.1 eV for 29 (18%), by 1.12 eV at most, and only a higher one for 25. It found one for 1 of the 2 that had none.", "In 14 random cases with no spin in the narrower cells, VASP's r²SCAN+rVV10 gave the saddles' heights over their two ends within 0.008 eV of this program's on average (1.0% of their mean size), and 0.04 eV at worst."], "search": "The learned potential PET-MAD relaxed 56 starts, and then 32 changes to the lowest. The starts brought the free molecule down onto the layer or into a hole in it, or took its poses from the clean face, so a lower form may lie behind a barrier. One more had DFT's state on the clean face, held while the spectators settled. Another learned potential relaxed the lowest again. DFT relaxed 6 of the proposed structures.", "reaction": "Rh(CH2CHCH2)3(g) → Rh(CH2CHCH2)3*", "its_energy_eV": {"covered": {"rev-vdW-DF2": -1.09, "r²SCAN+rVV10": -1.47, "optB88-vdW": -1.16, "RPBE": 0.4, "range": "1.87 eV, 182% of their mean size (0.38 eV without RPBE)", "signs": "differ, but only by RPBE's"}, "clean": {"rev-vdW-DF2": -2.86, "r²SCAN+rVV10": -3.39, "optB88-vdW": -2.84, "RPBE": -0.22}}, "rise_from_the_clean_face_eV": {"rev-vdW-DF2": 1.77, "r²SCAN+rVV10": 1.92, "optB88-vdW": 1.68, "RPBE": 0.62, "range": "1.30 eV, 87% of their mean size (0.24 eV without RPBE)", "signs": "agree"}, "in_rev-vdW-DF2": {"bonded": "C to 1 Rh (×3)", "bonded_on_the_clean_face": "Rh to 3 Rh; C to 1 Rh (×3); C to 2 Rh; H to 1 Rh", "bonds_to_the_slab_Å": {"C18–Rh(s)": [2.21], "C21–Rh(s)": [2.38], "C23–Rh(s)": [2.31]}, "own_bonds_Å": {"Rh1–C2": 2.14, "Rh1–C5": 2.13, "C2–C5": 1.43, "Rh1–C7": 2.23, "C5–C7": 1.41, "Rh1–C10": 2.25, "Rh1–C13": 2.14, "C10–C13": 1.41, "Rh1–C15": 2.16, "C13–C15": 1.42, "Rh1–C18": 2.48, "Rh1–C21": 2.26, "C18–C21": 1.45, "Rh1–C23": 2.37, "C21–C23": 1.44}, "bader_charge_e": 0.31, "bader_charges_e": {"Rh1": 0.54, "C2": -0.08, "C5": -0.05, "C7": -0.09, "C10": -0.12, "C13": -0.04, "C15": -0.1, "C18": -0.19, "C21": -0.13, "C23": -0.18}, "work_function_eV": {"the_layer_alone": 5.44, "with_it": 3.85}, "wavenumbers_cm-1": "32 40 57 66 82 85 108 140 166 180 188 203 238 281 305 332 359 366 376 396 401 434 533 547 704 748 752 758 765 770 777 817 888 900 906 912 918 924 929 949 964 968 977 1005 1007 1129 1164 1187 1190 1217 1218 1341 1380 1387 1400 1424 1454 1460 1487 1489 2979 3011 3018 3024 3033 3039 3045 3050 3067 3106 3107 3108 3122 3127 3143", "to_the_nearest_spectators_Å": ["H25–H(l) 2.28", "H20–H(l) 2.50", "H24–H(l) 2.54"], "structure_Å": "Rh1 0.00 0.00 4.30; C2 1.40 0.85 5.69; H3 1.64 1.91 5.56; H4 1.07 0.58 6.70; C5 2.05 -0.12 4.88; H6 2.75 0.20 4.09; C7 1.59 -1.45 4.91; H8 1.20 -1.88 5.83; H9 1.93 -2.16 4.16; C10 -2.04 0.95 4.24; H11 -2.65 0.25 3.66; H12 -2.12 1.99 3.95; C13 -1.63 0.62 5.55; H14 -1.36 1.41 6.26; C15 -1.32 -0.74 5.84; H16 -1.88 -1.55 5.36; H17 -0.90 -0.99 6.81; C18 -0.44 -1.16 2.16; H19 -0.22 -2.19 2.45; H20 -1.46 -0.81 2.32; C21 0.66 -0.22 2.15; H22 1.67 -0.66 2.19; C23 0.59 1.20 2.35; H24 1.50 1.77 2.55; H25 -0.35 1.76 2.34; Rh(s) -0.65 -1.41 -0.03; Rh(s) 0.69 0.91 0.05; H(l) -1.99 2.45 0.93; H(l) -3.33 0.12 0.94; H(l) 3.35 2.45 0.95"}, "notes": ["Rh(CH2CHCH2)3* is bound differently on the clean face (Rh to 3 Rh; C to 1 Rh (×3); C to 2 Rh; H to 1 Rh), so the two faces' values are of unlike states."], "doubts": ["Some of these results are doubtful; see the notes after them."], "notes_on_the_results": {"doubts": ["On PET-MAD 8 of 64 starts of Rh(CH2CHCH2)3* on the clean face broke up, so it may split as it lands. Its state is only the lowest that stayed whole."]}, "run_times": ["a search for a fragment's layers with the learned potential PET-MAD (137 atoms): 1,607 s on 16 vCPUs (AMD EPYC).", "anneals by molecular dynamics, and relaxations with a learned potential, and not DFT (120 atoms): 125 s on one shared H100.", "relaxations with a learned potential, and not DFT, 2 runs (120 to 145 atoms): 1 to 4 s each on one shared H100.", "rev-vdW-DF2 relaxation of a slab in our DFT code, 10 runs (120 to 145 atoms): 61 to 932 s each on 16 vCPUs (AMD EPYC, AMD EPYC 9755, Intel Xeon).", "rev-vdW-DF2 single point on a slab in our DFT code, with a search for lower electronic states, 5 runs (120 to 145 atoms): 51 to 1,092 s each on 16 vCPUs (AMD EPYC).", "a search for a fragment's poses with the learned potential PET-MAD (125 atoms): 641 s on 16 vCPUs (AMD EPYC).", "a search for a fragment's poses among spectators with the learned potential PET-MAD, 2 runs (145 atoms): 294 to 386 s each on 16 vCPUs (AMD EPYC).", "a search for spectators' places around a held fragment with the learned potential PET-MAD (145 atoms): 111 s on 16 vCPUs (AMD EPYC).", "r²SCAN+rVV10 single point on a slab in our DFT code, with a search for lower electronic states, 2 runs (120 to 145 atoms): 568 to 658 s each on 16 vCPUs (AMD EPYC, Intel Xeon).", "optB88-vdW single point on a slab in our DFT code, with a search for lower electronic states, 2 runs (120 to 145 atoms): 106 to 185 s each on 16 vCPUs (AMD EPYC, Intel Xeon).", "RPBE single point on a slab in our DFT code, with a search for lower electronic states, 2 runs (120 to 145 atoms): 122 to 139 s each on 16 vCPUs (AMD EPYC).", "rev-vdW-DF2 force constants of an adsorbate by finite differences in our DFT code, 5 runs (145 atoms): 1,414 to 2,238 s each on 16 vCPUs (AMD EPYC)."]}